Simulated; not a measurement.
{"material": "amorphous Hf₇₄Y₁₅Si₁₁ oxide", "nominal_atomic_percent": {"Hf": 25.3, "O": 65.81, "Si": 3.76, "Y": 5.13}, "how_its_cells_were_made": "The learned potential PET-MAD-S 1.6 cooled 6 melts of about 100 atoms (starting temperature 4300 to 4500 K) at 95 to 99 K/ps, with its pressure corrected to DFT's, to 45% of their starting temperature, and then to 300 K in a few ps. VASP, in r²SCAN+rVV10 without spin, then relaxed each glass's atoms and volume at 0 K. Springs kept the hot anions from pairing. So fast a quench leaves more disorder than a real glass has, and the composition may really crystallise or unmix.", "cell": "Number 2 of 6. One cell's values scatter about the glass's.", "atoms_in_the_cell": {"Hf": 26, "O": 66, "Si": 4, "Y": 4}, "structure": {"method": "A learned potential's quench, last relaxed in r²SCAN+rVV10 by our DFT code.", "cubic_cell_side_angstrom": 10.809, "positions_angstrom": {"Hf": [[2.56, 5.84, 2.5], [7.2, 0.77, 7.78], [4.69, 0.82, 10.28], [9.75, 7.84, 1.58], [2.66, 5.13, 6.77], [1.54, 1.27, 1.99], [6.55, 7.13, 2.0], [8.32, 4.71, 3.44], [2.36, 1.78, 7.25], [7.5, 9.14, 5.39], [5.64, 3.3, 2.25], [10.23, 3.37, 8.11], [0.82, 6.72, 9.66], [9.71, 0.77, 10.73], [2.63, 4.1, 10.05], [5.66, 6.36, 4.95], [0.45, 4.04, 4.44], [8.88, 1.44, 3.13], [5.06, 0.92, 5.2], [10.09, 6.36, 6.41], [3.61, 8.81, 3.35], [1.83, 10.32, 10.1], [7.57, 9.07, 10.33], [6.36, 10.46, 2.13], [7.2, 3.82, 6.94], [10.58, 4.01, 0.78]], "O": [[10.41, 2.07, 1.71], [7.75, 8.8, 1.64], [8.33, 10.8, 9.35], [4.66, 2.56, 4.05], [5.02, 8.64, 1.83], [3.48, 0.47, 6.19], [0.78, 4.8, 2.53], [2.82, 1.06, 9.02], [0.54, 4.53, 6.5], [2.42, 5.93, 8.69], [1.71, 8.3, 10.39], [6.61, 7.97, 3.9], [9.57, 3.06, 4.25], [4.58, 5.51, 6.4], [10.54, 0.45, 3.76], [8.51, 10.52, 6.62], [6.59, 2.04, 9.6], [9.06, 7.97, 5.96], [6.42, 7.26, 10.73], [6.23, 7.7, 6.35], [9.92, 5.58, 4.51], [2.44, 4.95, 4.5], [7.59, 10.73, 3.86], [1.87, 2.52, 3.66], [5.5, 1.46, 1.48], [0.5, 4.56, 9.62], [2.01, 10.26, 3.29], [1.69, 2.99, 0.62], [2.36, 7.78, 2.19], [3.73, 4.09, 2.61], [6.3, 4.2, 0.53], [4.87, 10.5, 3.6], [3.05, 3.16, 5.82], [7.26, 2.79, 3.31], [0.43, 1.97, 7.18], [0.53, 10.72, 0.86], [8.5, 2.46, 7.56], [3.79, 9.75, 9.85], [8.93, 4.99, 7.48], [1.37, 6.93, 6.15], [6.08, 10.24, 0.12], [2.69, 3.57, 8.12], [10.59, 6.28, 0.58], [7.79, 8.35, 8.52], [6.27, 4.46, 8.64], [4.19, 6.77, 3.57], [4.38, 3.07, 10.15], [6.05, 10.3, 6.22], [8.87, 4.12, 1.66], [9.82, 2.64, 10.0], [2.99, 5.7, 0.48], [4.61, 7.57, 8.68], [6.3, 5.31, 3.02], [5.43, 0.19, 8.48], [2.02, 9.12, 7.67], [7.21, 5.03, 5.36], [10.46, 7.27, 8.23], [3.29, 8.58, 5.41], [0.71, 9.42, 5.46], [0.13, 0.04, 9.17], [8.47, 6.55, 2.4], [8.25, 0.6, 1.38], [9.57, 8.84, 10.65], [10.6, 8.68, 3.12], [2.99, 0.59, 0.79], [6.2, 2.17, 6.45]], "Si": [[1.85, 8.51, 6.2], [0.53, 9.88, 3.9], [5.98, 3.48, 9.95], [3.22, 3.4, 4.14]], "Y": [[3.95, 7.8, 10.69], [9.77, 9.41, 7.97], [4.31, 9.39, 7.56], [6.43, 6.73, 8.36]]}}, "density": {"method": "The volume that VASP's r²SCAN+rVV10 gave after the learned potential's quench.", "known_error": "It was 4% from the measured density (root mean square) in 45 oxide glasses and dense films.", "g_per_cm3": 8.11}, "thermal_conductivity": {"method": "Calculated by the harmonic theory of Allen and Feldman, in r²SCAN+rVV10 without spin, by our plane-wave PAW DFT code. That relaxed the cell's atoms again at its volume, to 0.003 eV/Å, and found its force constants by perturbation theory, at 500 eV and Γ. They were interpolated to 4×4×4 wavevectors, with the long-ranged forces of the Born charges. A mode's diffusivity sums its couplings to the others by the heat flux, and we gave that sum's delta function a Gaussian's standard deviation of 1.2 meV, which is four spacings of the lower half of the modes. The modes have Bose–Einstein statistics, and the structure is frozen at every temperature. Anharmonicity, the long free paths of sound waves, any electrons' heat and a film's interfaces are left out.", "known_error": "It usually reads low, and it failed its check on films. For about 55 bulk oxide glasses at room temperature, it gave a median 0.8 of the measured value, and 0.65 to 1.1 for eight in ten. About a quarter of those were measured as diffusivities, which we multiplied by our own heat capacities. For 19 oxide and nitride films the median was 0.8 too, but that range was 0.5 to 1.6, and it predicted the changes between one laboratory's films no better than assuming none. In–Zn and In–Ga–Zn oxides read 0.45 to 0.75, and no oxide of Hf or Zr could be checked. Other temperatures are nearly unchecked, and the cold values can be much lower still, as Si₃N₄'s was at 100 K.", "at_300_k_w_per_m_k": 0.769, "along_x_y_and_z_at_300_k_w_per_m_k": [0.762, 0.745, 0.799], "by_temperature_w_per_m_k": {"100 K": 0.388, "150 K": 0.528, "200 K": 0.634, "250 K": 0.712, "300 K": 0.769, "400 K": 0.84, "500 K": 0.88, "600 K": 0.905}}, "dielectric_response": {"method": "Perturbation theory in r²SCAN+rVV10 by our DFT code, on a shifted 2×2×2 mesh, with the ions' part from the harmonic modes at Γ. One soft mode can dominate that part in a cell.", "known_error": "These weren't themselves checked against measurements. In 356 oxide cells both constants were a median 2% above those of a method in VASP, whose static constant erred by about 25% against measured oxides. That one was 1.6 to 1.8 times too high for five of nine films with much La or Zr, and only 0.4 to 0.6 of the four highest measured constants, those of Nb₂O₅, SrTa₂O₆, LaLuO₃ and a bismuth borate.", "electronic_dielectric_constant": 4.01, "static_dielectric_constant": 17.0, "mean_born_charges_e": {"Hf": 4.86, "O": -2.36, "Si": 3.51, "Y": 3.81}}, "run_times": ["r²SCAN+rVV10 relaxation, perturbation theory with a field and Allen–Feldman sums in our DFT code (100 atoms): 777 s on 16 vCPUs (AMD EPYC)."]}